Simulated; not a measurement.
{"formula": "Mn5Pd6Au", "space_group": "Immm", "property": "orbital make-up of the electronic states", "method": {"name": "r²SCAN, with Löwdin's projections of the states", "program": "our DFT code", "known_error": "In our tests on 61 crystals, our DFT code and VASP agreed within 0.05 eV on a centre and 1 point on a share nine times in ten, but another choice of orbitals often changes a share by 10 to 60% of itself, and typically moves a centre by 0.1 eV, or by 0.3 for an early metal's d and 0.7 for a metal's p."}, "notes": ["Our DFT code projects the states on free atoms' orbitals, made orthogonal by Löwdin's method, and our own script averages over energy, so counts and shares are approximate.", "A shell's centre is the mean energy of the middle 80% of its filled states, over all its element's atoms, and its marks are the means around their 10% and 90% points. Its count includes its share of the bonds, so a formally empty shell has one too.", "Energies are from the Fermi level, and states are counted down to −12 eV. A shell may have gaps between its marks, so its centre is a mean and needn't be a level. Weight in a distant band can pull a mark far out, and the centre too.", "Densities of states are of both spins, and are converged to about 5%, except beside narrow peaks and in dips. Those at the Fermi level are averaged over about 0.1 eV, so beside a steep edge they take in its tail.", "These states are calculated without spin–orbit coupling, which would split Au 5d.", "The remaining notes are on the crystal's structure and ground state.", "r²SCAN can give a metal moments that are too large, or that the real one lacks, and can choose the wrong order.", "r²SCAN's large moments on Mn made several metals' volumes over 5% too large in our tests."], "caution": "Some of these results are doubtful; see the notes after them.", "values": {"filled_shells": {"Mn 3d": {"electrons_per_atom": 5.4, "centre_eV": -3.37, "lower_mark_eV": -4.9, "upper_mark_eV": -1.6}, "Pd 4d": {"electrons_per_atom": 9.4, "centre_eV": -3.1, "lower_mark_eV": -5.1, "upper_mark_eV": -1.4}, "Au 5d": {"electrons_per_atom": 9.7, "centre_eV": -4.63, "lower_mark_eV": -5.8, "upper_mark_eV": -2.0}}, "states_at_the_fermi_level_per_eV_per_atom": 0.18, "mean_states_per_eV_per_atom_in_ranges_from_the_fermi_level": {"−1.5 to 0 eV": 0.66, "−0.3 to 0 eV": 0.23, "0 to 0.3 eV": 0.14, "0 to 1.5 eV": 0.46}, "shares_at_the_fermi_level_percent": {"Mn 3d": 27, "Pd 4d": 16, "Au 5d": 3, "the rest": 55}, "states_at_the_fermi_level_per_eV_per_atom_of_its_element": {"Mn 3d": 0.12, "Pd 4d": 0.057, "Au 5d": 0.054}}, "structure": {"cell": {"a": 4.036, "b": 7.369, "c": 12.102}, "sites": [["Mn", "2a", 0, 0, 0], ["Mn", "4i", 0, 0, 0.3375], ["Mn", "4j", 0.5, 0, 0.1697], ["Pd", "4h", 0, 0.2653, 0.5], ["Pd", "8l", 0, 0.2416, 0.1692], ["Au", "2d", 0.5, 0, 0.5]], "relaxed_in": "r²SCAN", "starting_structure": "a calculated one from the Alexandria database"}, "ground_state": {"method": "r²SCAN", "program": "our DFT code", "energy_above_hull_meV_per_atom": 0, "magnetic_order": "antiferromagnetic"}, "notes_on_the_results": {"notes": ["Within 1.5 eV of the Fermi level the density of states, per eV and atom and averaged over about 0.1 eV, is highest (1.35) at the upper end of that range. Within 1.5 eV of the Fermi level it is lowest (0.10) at +0.40 eV.", "The rest of the states lies in shells that aren't named, such as most elements' outer s, or in no orbital, as between the atoms. At the Fermi level it is so large that the named shells are a poor description. Most metals' empty p shells aren't projected on, so their neighbours' counts and shares take in part of that weight."]}, "run_times": {"this_property": ["Our DFT code, r²SCAN single point with density of states (24 atoms, 135 k-points, 864-point k-mesh for the density of states, spin-polarised): 4.0 min on 16 vCPUs (Intel Xeon)."]}}